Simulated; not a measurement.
{"formula": "BaCa2MgTe4", "space_group": "Cmcm", "property": "infrared spectrum", "method": {"name": "r²SCAN+rVV10, from the harmonic vibrations at Γ and the Born charges, with the response to a field in r²SCAN", "program": "dft", "known_error": "In our tests of r²SCAN on 200 measured infrared and Raman lines of 41 crystals, half of the frequencies were within 1.6% and nine in ten within 7%, soft ones worst, but no intensity was compared with a measurement."}, "notes": ["By symmetry, the optical modes are 7Ag + 5B1g + 2B2g + 7B3g, seen in Raman spectra alone; 8B1u + 8B2u + 5B3u, seen in infrared spectra alone; and 3Au, seen in neither.", "Only a few kinds of bond are examined in naming a mode's motion, so it may also stretch others.", "The lines are at their harmonic, transverse frequencies, and a negative one is imaginary. Stability away from Γ wasn't calculated. Intensities are areas, averaged over directions and for a mole of the formula as it's written. A relative one has the largest as 100, and is null where symmetry forbids the line. Brackets give the direction of the field that is absorbed. Only the main shares of the kinetic energy are given.", "The values leave out spin–orbit coupling.", "The remaining notes are on the crystal's structure and ground state.", "The gap in r²SCAN+rVV10 is typically 20 to 30% too narrow, by our tests.", "With spin–orbit coupling a gap in r²SCAN+rVV10 is usually too narrow, so it needn't be nearer the real one than the gap without."], "caution": "Some of these results are doubtful; see the notes after them.", "structure": {"cell": {"a": 4.57, "b": 15.316, "c": 15.656}, "sites": [["Ba", "4c", 0, 0.1226, 0.25], ["Ca", "8f", 0, 0.3723, 0.0535], ["Mg", "4c", 0, 0.8479, 0.25], ["Te", "4a", 0, 0, 0], ["Te", "4c", 0, 0.4501, 0.25], ["Te", "8f", 0, 0.2653, 0.616]], "relaxed_in": "r²SCAN+rVV10", "starting_structure": "a calculated one from the Alexandria database"}, "values": {"infrared_active_lines": 21, "strongest_line_cm-1": null, "as_calculated_for_the_unstable_structure": {"strongest_line_cm-1": 164, "its_intensity_km_per_mol": 430, "total_intensity_km_per_mol": 1885, "highest_polar_longitudinal_frequency_cm-1": 296, "lines": [{"frequency_cm-1": -27, "symmetry": "B1u (∥ c)", "relative_intensity": 6, "raman_active": false, "kinetic_energy": "Te 68%, Ba 28%"}, {"frequency_cm-1": 35, "symmetry": "B2u (∥ b)", "relative_intensity": 2, "raman_active": false, "kinetic_energy": "Te 94%"}, {"frequency_cm-1": 39, "symmetry": "B1g", "relative_intensity": null, "raman_active": true, "kinetic_energy": "Te 59%, Ba 35%"}, {"frequency_cm-1": 41, "symmetry": "Ag", "relative_intensity": null, "raman_active": true, "kinetic_energy": "Te 58%, Ba 36%"}, {"frequency_cm-1": 43, "symmetry": "B3g", "relative_intensity": null, "raman_active": true, "kinetic_energy": "Ba 70%, Te 29%"}, {"frequency_cm-1": 45, "symmetry": "Au", "relative_intensity": null, "raman_active": false, "kinetic_energy": "Te 82%, Ca 18%"}, {"frequency_cm-1": 47, "symmetry": "B1u (∥ c)", "relative_intensity": 6, "raman_active": false, "kinetic_energy": "Te 83%"}, {"frequency_cm-1": 68, "symmetry": "B3u (∥ a)", "relative_intensity": 0, "raman_active": false, "kinetic_energy": "Te 56%, Ba 29%"}, {"frequency_cm-1": 68, "symmetry": "B2g", "relative_intensity": null, "raman_active": true, "kinetic_energy": "Te 95%"}, {"frequency_cm-1": 68, "symmetry": "B3g", "relative_intensity": null, "raman_active": true, "kinetic_energy": "Te 94%"}, {"frequency_cm-1": 72, "symmetry": "B1u (∥ c)", "relative_intensity": 3, "raman_active": false, "kinetic_energy": "Te 61%, Ba 33%"}, {"frequency_cm-1": 72, "symmetry": "B2u (∥ b)", "relative_intensity": 2, "raman_active": false, "kinetic_energy": "Te 70%"}, {"frequency_cm-1": 76, "symmetry": "B3u (∥ a)", "relative_intensity": 3, "raman_active": false, "kinetic_energy": "Te 92%"}, {"frequency_cm-1": 77, "symmetry": "B1g", "relative_intensity": null, "raman_active": true, "kinetic_energy": "Te 91%"}, {"frequency_cm-1": 78, "symmetry": "Au", "relative_intensity": null, "raman_active": false, "kinetic_energy": "Te 93%"}, {"frequency_cm-1": 81, "symmetry": "B1u (∥ c)", "relative_intensity": 0, "raman_active": false, "kinetic_energy": "Te 79%, Ba 16%"}, {"frequency_cm-1": 83, "symmetry": "B3g", "relative_intensity": null, "raman_active": true, "kinetic_energy": "Te 83%"}, {"frequency_cm-1": 92, "symmetry": "B1g", "relative_intensity": null, "raman_active": true, "kinetic_energy": "Ba 64%, Te 30%"}, {"frequency_cm-1": 92, "symmetry": "B2u (∥ b)", "relative_intensity": 5, "raman_active": false, "kinetic_energy": "Te 47%, Ba 45%"}, {"frequency_cm-1": 93, "symmetry": "Ag", "relative_intensity": null, "raman_active": true, "kinetic_energy": "Te 56%, Ba 32%"}, {"frequency_cm-1": 94, "symmetry": "B3u (∥ a)", "relative_intensity": 15, "raman_active": false, "kinetic_energy": "Ba 53%, Te 44%"}, {"frequency_cm-1": 97, "symmetry": "Ag", "relative_intensity": null, "raman_active": true, "kinetic_energy": "Te 76%, Ba 22%"}, {"frequency_cm-1": 99, "symmetry": "B3g", "relative_intensity": null, "raman_active": true, "kinetic_energy": "Te 66%, Ba 25%"}, {"frequency_cm-1": 101, "symmetry": "B1u (∥ c)", "relative_intensity": 12, "raman_active": false, "kinetic_energy": "Te 87%"}, {"frequency_cm-1": 105, "symmetry": "B2u (∥ b)", "relative_intensity": 13, "raman_active": false, "kinetic_energy": "Te 83%"}, {"frequency_cm-1": 121, "symmetry": "Ag", "relative_intensity": null, "raman_active": true, "kinetic_energy": "Te 73%, Ca 16%"}, {"frequency_cm-1": 122, "symmetry": "B2u (∥ b)", "relative_intensity": 10, "raman_active": false, "kinetic_energy": "Te 86%"}, {"frequency_cm-1": 146, "symmetry": "B1g", "relative_intensity": null, "raman_active": true, "kinetic_energy": "Ca 94%"}, {"frequency_cm-1": 146, "symmetry": "B2g", "relative_intensity": null, "raman_active": true, "kinetic_energy": "Ca 95%"}, {"frequency_cm-1": 158, "symmetry": "B1u (∥ c)", "relative_intensity": 2, "raman_active": false, "kinetic_energy": "Ca 76%, Te 22%"}, {"frequency_cm-1": 159, "symmetry": "B3g", "relative_intensity": null, "raman_active": true, "kinetic_energy": "Ca 88%"}, {"frequency_cm-1": 160, "symmetry": "B2u (∥ b)", "relative_intensity": 60, "raman_active": false, "kinetic_energy": "Ca 72%, Te 25%"}, {"frequency_cm-1": 164, "symmetry": "B3u (∥ a)", "relative_intensity": 100, "raman_active": false, "kinetic_energy": "Ca 74%, Te 26%"}, {"frequency_cm-1": 164, "symmetry": "Au", "relative_intensity": null, "raman_active": false, "kinetic_energy": "Ca 75%, Te 25%"}, {"frequency_cm-1": 166, "symmetry": "Ag", "relative_intensity": null, "raman_active": true, "kinetic_energy": "Ca 80%, Te 20%"}, {"frequency_cm-1": 171, "symmetry": "B1u (∥ c)", "relative_intensity": 79, "raman_active": false, "kinetic_energy": "Ca 77%, Te 23%"}, {"frequency_cm-1": 190, "symmetry": "B3g", "relative_intensity": null, "raman_active": true, "kinetic_energy": "Ca 96%"}, {"frequency_cm-1": 195, "symmetry": "Ag", "relative_intensity": null, "raman_active": true, "kinetic_energy": "Ca 89%"}, {"frequency_cm-1": 196, "symmetry": "B2u (∥ b)", "relative_intensity": 8, "raman_active": false, "kinetic_energy": "Ca 81%, Te 16%"}, {"frequency_cm-1": 245, "symmetry": "B1g", "relative_intensity": null, "raman_active": true, "kinetic_energy": "Mg 85%", "motion": "stretches Mg–Te"}, {"frequency_cm-1": 245, "symmetry": "B3u (∥ a)", "relative_intensity": 38, "raman_active": false, "kinetic_energy": "Mg 85%", "motion": "stretches Mg–Te"}, {"frequency_cm-1": 262, "symmetry": "B1u (∥ c)", "relative_intensity": 29, "raman_active": false, "kinetic_energy": "Mg 85%", "motion": "stretches Mg–Te"}, {"frequency_cm-1": 273, "symmetry": "B3g", "relative_intensity": null, "raman_active": true, "kinetic_energy": "Mg 84%", "motion": "stretches Mg–Te"}, {"frequency_cm-1": 283, "symmetry": "B2u (∥ b)", "relative_intensity": 44, "raman_active": false, "kinetic_energy": "Mg 87%", "motion": "stretches Mg–Te"}, {"frequency_cm-1": 289, "symmetry": "Ag", "relative_intensity": null, "raman_active": true, "kinetic_energy": "Mg 87%", "motion": "stretches Mg–Te"}]}}, "ground_state": {"method": "r²SCAN+rVV10", "program": "dft", "energy_above_hull_meV_per_atom": 46, "magnetic_order": "none"}, "notes_on_the_results": {"notes": ["No line or strength counts as a value, since the structure is unstable.", "The Born charges, as means over directions and each element's atoms, are 2.68 for Ba, 2.34 for Ca, 1.89 for Mg and −2.31 for Te. A line's dipole needn't follow from the mean Born charges, since their principal values run from −2.80 to −1.86 for Te.", "An imaginary frequency means that in r²SCAN+rVV10 the crystal would distort along that vibration. Moving the atoms along the vibration at 27i cm⁻¹ would lower the space group to Cmc2_1."]}, "run_times": {"this_property": ["r²SCAN+rVV10 finite-difference Γ-point phonons with their ground state (16 atoms, 40 k-points): 3.4 min on 16 vCPUs (Intel Xeon).", "r²SCAN DFPT permittivity and Born charges with their ground state (16 atoms, 40 k-points, further k-points of its own for the field's response): 87 s on 16 vCPUs (Intel Xeon).", "Together these used 78 vCPU-minutes."]}}